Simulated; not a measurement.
{"formula": "InSiSe3", "space_group": "C2/m", "property": "self-trapping of a carrier as a small polaron", "of": {"carrier": "electron"}, "method": {"name": "r²SCAN+rVV10 supercell at one k-point, searched from several distortions in PBEsol, with the carrier's self-interaction avoided by taking its energy from an orbital of the distorted, neutral cell and its forces from a run with a twentieth of it", "program": "VASP 6.6.1, with our DFT code for the permittivities", "known_error": "In 34 cases in oxides and halides, of which only three were free holes, it agreed with measurement on whether a carrier traps itself."}, "notes": ["A starting distortion around a single atom was calculated for In and Si, and for no other element.", "Only a few of the crystal's bonds and sites were distorted, so a trap elsewhere isn't ruled out."], "caution": "The crystal's structure or ground state is in some doubt; see the notes after the results.", "values": {"trapping_energy_eV": 0.0}, "structure": {"cell": {"a": 13.063, "b": 3.724, "c": 10.424, "beta": 91.78}, "sites": [["In", "4i", 0.0912, 0, 0.4362], ["Si", "4i", 0.403, 0, 0.2054], ["Se", "4i", 0.1432, 0, 0.9197], ["Se", "4i", 0.3118, 0, 0.3888], ["Se", "4i", 0.4239, 0, 0.7574]], "relaxed_in": "r²SCAN+rVV10", "starting_structure": "a calculated one from the Alexandria database"}, "ground_state": {"method": "r²SCAN+rVV10", "program": "our DFT code", "energy_above_hull_meV_per_atom": 112, "magnetic_order": "none"}, "notes_on_the_results": {"notes": ["The supercell has 50 atoms, and its images lie 10.4 Å apart. In that cell, at one mean-value k-point, away from Γ, VASP relaxed five starting distortions with PBEsol, in which none bound the electron, and then the likeliest of them with r²SCAN+rVV10. In r²SCAN+rVV10, at that k-point, the undistorted cell's lowest empty orbital is 47% on Se, 37% on Si and 15% on In, counting only what lies within spheres about the atoms, which would miss much of it if it is s-like.", "No self-trapped electron was found. From the likeliest starting structure it spread too far to count as localised in both functionals, even when the forces that it exerts on the atoms were artificially increased. So the trapping energy is given as 0. A large polaron, wider than the cell, isn't ruled out.", "The remaining notes are on the crystal's structure and ground state.", "The crystal lies 112 meV per atom above another structure of this formula, one built by analogy with a form of InSiTe₃, in space group P-31m.", "At its size, the gap in r²SCAN+rVV10 is typically 20 to 40% too narrow, by our tests, and can be under half the real one."]}, "run_times": {"this_property": ["Our DFT code, r²SCAN single point, 2 runs (10 atoms): 14 s (40 k-points) and 23 s (160 k-points) on 4 vCPUs (AMD EPYC).", "Our DFT code, r²SCAN single point with band energies (10 atoms, 40 k-points, bands at 100 k-points): 13 s on 16 vCPUs (AMD EPYC).", "Our DFT code, r²SCAN single point with band energies, 2 runs (10 atoms, 40 k-points): 21 s (bands at 54 k-points) and 25 s (bands at 50 k-points) on 4 vCPUs (AMD EPYC).", "Our DFT code, r²SCAN DFPT Γ-point phonons, permittivity and Born charges with their ground state (10 atoms, 96 k-points, further k-points of its own for the field's response): 44 s on 16 vCPUs (AMD EPYC)."]}}